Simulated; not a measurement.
{"formula": "CsMnGe2Br8", "space_group": "P-1", "property": "refractive index and optical absorption", "method": {"name": "r²SCAN+U+rVV10 by independent particles, moved to HSE06's gap, without excitons, local fields, phonons or spin–orbit coupling", "program": "dft", "known_error": "We have no test on magnets, and in our tests on 54 other crystals with direct gaps over 1.2 eV, it missed the refractive index measured below the gap by 3% on average."}, "notes": ["HSE06 can hold up moments and open a false gap in a compound that is really a metal, as many with one d electron or a mixed valence are.", "The onsets share the error of HSE06's gap. We have no test on such magnets, and in our tests on 44 magnetic insulators of 3d metals HSE06 missed the measured gap by 0.7 eV on average.", "Coordinates of k are in the reciprocal axes of the conventional cell.", "The remaining notes are on the crystal's structure and ground state.", "In our tests on five chlorides and bromides, the gap in r²SCAN with a U was up to 1.5 eV too narrow.", "r²SCAN+U+rVV10 can choose the wrong magnetic order, or give one to a crystal that really has none."], "caution": "Some of these results are doubtful; see the notes after them.", "values": {"refractive_index_at_long_wavelengths": 2.25, "electronic_permittivity": 5.04, "refractive_index_at_589_nm": 1.92, "refractive_index_at_589_nm_by_polarisation": {"nearly perpendicular to the bc plane": 1.81, "at 44° from b": 1.93, "at 45° from c": 2.05}, "birefringence_at_long_wavelengths": 0.308, "birefringence_at_589_nm": 0.238, "abbe_number": null, "onset_of_direct_absorption_at_1_per_μm_eV": 1.13, "onset_above_band_gap_eV": 0.13, "onset_of_direct_absorption_at_10_per_μm_eV": 1.33, "direct_absorption_at_589_nm_per_μm": 8.5, "efficiency_of_an_ideal_solar_cell_0.5_μm_thick_by_direct_absorption_percent": 27.7}, "structure": {"cell": {"a": 6.841, "b": 7.216, "c": 9.193, "alpha": 89.51, "beta": 90.74, "gamma": 60.63}, "sites": [["Cs", "1a", 0, 0, 0], ["Mn", "1b", 0, 0, 0.5], ["Ge", "2i", 0.2117, 0.3231, 0.3382], ["Br", "2i", 0.1002, 0.2001, 0.6754], ["Br", "2i", 0.1757, 0.6482, 0.6904], ["Br", "2i", 0.3075, 0.306, 0.0824], ["Br", "2i", 0.3527, 0.8909, 0.3677]], "relaxed_in": "r²SCAN+U+rVV10 (U = 1.7 eV on Mn)", "starting_structure": "a calculated one from the Alexandria database"}, "ground_state": {"method": "r²SCAN+U+rVV10", "program": "dft", "energy_above_hull_meV_per_atom": 121, "magnetic_order": "ferromagnetic", "kind_of_order_is_decided_in_this_method": false}, "notes_on_the_results": {"notes": ["Every transition is moved up by 0.62 eV, which makes the least direct gap 1.13 eV, as in HSE06. The band gap in HSE06 is 0.99 eV, and without phonons nothing is absorbed between the two.", "The transition across r²SCAN+U+rVV10's least direct gap, at a point near k = (0.5, 0.25, −0.4), is weak: its Kane energy 2|p|²/m is 0.04 eV, as a mean over polarisations. No transition at that point up to 3.0 eV higher has a mean Kane energy of 1 eV.", "The polarisations' onsets lie close together: their spread, from where one reaches 1 per μm to where all do, is 0.03 eV.", "Up to 8 eV, the mean ε₂, smoothed by 0.1 eV, has peaks of 2.9 at 1.4 eV, 2.2 at 2.0 eV, 0.73 at 3.0 eV and 5.4 at 5.9 eV.", "Light of 589 nm lies above the direct gap, so the index there is the real part of a complex one, which we haven't tested and which can change fast with the wavelength. The mean index doesn't rise from 656 nm to 486, where it is 2.32 and 1.95, so it has no Abbe number.", "Sunlight (AM1.5G) offers 48.5 mA/cm² above the band gap of 0.99 eV, of which a film 500 nm thick on a mirror, with no reflection at its front, absorbs 42.9 by direct transitions. With only the radiative loss of a perfect absorber with that gap, a film's efficiency would be 27.7%. That is as uncertain as the absorption near the edge.", "The shift exceeds the gap that it corrects, so the strength of the absorption near the edge is uncertain. Where that absorption is strong, the index is uncertain too, even at long wavelengths. In a magnet one shift for all transitions is crude, and those within an ion's own shell, which colour many such crystals, are missing.", "The remaining notes are on the crystal's structure and ground state.", "The crystal's strongest bonds, judged by their lengths, formed chains before its relaxation, and now form a three-dimensional network.", "The magnetic order is undecided, since the lowest states are too close to rank with confidence."]}, "run_times": {"this_property": ["HSE06 single point with band energies, 2 runs (12 atoms, 3×3×3 k-mesh, bands at 11 k-points, spin-polarised): 55 s each on 16 vCPUs (Intel Xeon).", "PBEsol+U single point, 2 runs (12 atoms, 8 k-points, spin-polarised): 10 to 13 s each on 4 vCPUs (Intel Xeon).", "PBEsol+U search for the lowest filling of the orbitals (12 atoms, 8 k-points, spin-polarised, light settings): 12 s on 4 vCPUs (Intel Xeon).", "r²SCAN+U+rVV10 single point with independent-particle optics (12 atoms, 100 k-points, 50-point k-mesh for the optics, 130 bands, k·p interpolation between the k-points, spin-polarised): 55 s on 16 vCPUs (Intel Xeon).", "r²SCAN+U+rVV10 single point with independent-particle optics (12 atoms, 100 k-points, 1 k-point for the optics, 25 empty bands, spin-polarised): 47 s on 16 vCPUs (Intel Xeon).", "Together these used 59 vCPU-minutes."]}}